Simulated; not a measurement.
{"formula": "Hf2VPd4As4", "space_group": "Pm", "property": "orbital make-up of the electronic states", "method": {"name": "r²SCAN, with Löwdin's projections of the states", "program": "our DFT code", "known_error": "In our tests on 61 crystals, our DFT code and VASP agreed within 0.05 eV on a centre and 1 point on a share nine times in ten, but another choice of orbitals often changes a share by 10 to 60% of itself, and typically moves a centre by 0.1 eV, or by 0.3 for an early metal's d and 0.7 for a metal's p."}, "notes": ["Our DFT code projects the states on free atoms' orbitals, made orthogonal by Löwdin's method, and our own script averages over energy, so counts and shares are approximate.", "A shell's centre is the mean energy of the middle 80% of its filled states, over all its element's atoms, and its marks are the means around their 10% and 90% points. Its count includes its share of the bonds, so a formally empty shell has one too.", "Energies are from the Fermi level, and states are counted down to −12 eV, or −17 for Hf 5d, V 3d, As 4s and As 4p. A shell may have gaps between its marks, so its centre is a mean and needn't be a level. Weight in a distant band can pull a mark far out, and the centre too.", "Densities of states are of both spins, and are converged to about 5%, except beside narrow peaks and in dips. Those at the Fermi level are averaged over about 0.1 eV, so beside a steep edge they take in its tail.", "The rest of the states lies in shells that aren't named, such as most elements' outer s, or in no orbital, as between the atoms. Most metals' empty p shells aren't projected on, so their neighbours' counts and shares take in part of that weight.", "These states are calculated without spin–orbit coupling, which would split Hf 5d.", "The remaining notes are on the crystal's structure and ground state.", "r²SCAN can give a metal moments that are too large, or that the real one lacks, and can choose the wrong order."], "caution": "The crystal's structure or ground state is in some doubt; see the notes after the results.", "structure": {"cell": {"a": 6.395, "b": 3.897, "c": 7.648, "beta": 90.8}, "sites": [["Hf", "1a", 0, 0, 0], ["Hf", "1b", 0.0866, 0.5, 0.3799], ["V", "1a", 0.5077, 0, 0.8657], ["Pd", "1a", 0.3975, 0, 0.2609], ["Pd", "1a", 0.9073, 0, 0.6303], ["Pd", "1b", 0.1829, 0.5, 0.7523], ["Pd", "1b", 0.6909, 0.5, 0.1224], ["As", "1a", 0.325, 0, 0.5767], ["As", "1a", 0.7975, 0, 0.3161], ["As", "1b", 0.2938, 0.5, 0.0622], ["As", "1b", 0.7543, 0.5, 0.8011]], "relaxed_in": "r²SCAN", "starting_structure": "a calculated one from the Open Quantum Materials Database"}, "values": {"filled_shells": {"Hf 5d": {"electrons_per_atom": 3.0, "centre_eV": -3.14, "lower_mark_eV": null, "upper_mark_eV": -0.7}, "V 3d": {"electrons_per_atom": 3.9, "centre_eV": -1.78, "lower_mark_eV": -4.8, "upper_mark_eV": -0.4}, "Pd 4d": {"electrons_per_atom": 9.2, "centre_eV": -3.71, "lower_mark_eV": -5.6, "upper_mark_eV": -1.7}, "As 4s": {"electrons_per_atom": 1.6, "centre_eV": -11.95, "lower_mark_eV": -12.9, "upper_mark_eV": -6.7}, "As 4p": {"electrons_per_atom": 3.7, "centre_eV": -4.11, "lower_mark_eV": -6.4, "upper_mark_eV": -1.1}}, "states_at_the_fermi_level_per_eV_per_atom": 0.28, "mean_states_per_eV_per_atom_in_ranges_from_the_fermi_level": {"−1.5 to 0 eV": 0.56, "−0.3 to 0 eV": 0.29, "0 to 0.3 eV": 0.24, "0 to 1.5 eV": 0.45}, "shares_at_the_fermi_level_percent": {"V 3d": 34, "Pd 4d": 22, "As 4p": 20, "Hf 5d": 18, "As 4s": 1, "the rest": 4}, "states_at_the_fermi_level_per_eV_per_atom_of_its_element": {"Hf 5d": 0.28, "V 3d": 1.06, "Pd 4d": 0.17, "As 4s": 0.011, "As 4p": 0.15}}, "ground_state": {"method": "r²SCAN", "program": "our DFT code", "energy_above_hull_meV_per_atom": 37, "magnetic_order": "ferromagnetic", "kind_of_order_is_decided_in_this_method": false}, "notes_on_the_results": {"notes": ["Part of Hf 5d lies far down, among the s bands, which pull its lower mark down to −8.3 eV, so that isn't given as a value.", "Within 1.5 eV of the Fermi level the density of states, per eV and atom and averaged over about 0.1 eV, is highest (0.77) at −0.90 eV. Within 1.5 eV of the Fermi level it is lowest (0.20) at +0.30 eV.", "The remaining notes are on the crystal's structure and ground state.", "The magnetic order is undecided, since the lowest states are too close to rank with confidence."]}, "run_times": {"this_property": ["Our DFT code, r²SCAN single point with density of states (11 atoms, 270 k-points, 1,683-point k-mesh for the density of states, spin-polarised): 3.9 min on 16 vCPUs (AMD EPYC)."]}}